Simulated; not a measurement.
{"formula": "Sc3Zr2Sb3", "space_group": "P6_3/mcm", "property": "plasma frequency and Fermi velocity", "method": {"name": "r²SCAN", "program": "The DFT code and BoltzTraP2 26.3.1", "known_error": "In our tests on 28 metals, its plasma frequencies missed the measured ones by 13% in the median and were mostly too high, most of all in the magnets Fe and FeSn, at 1.7 and 2.6 times the measured."}, "notes": ["BoltzTraP2 interpolated the bands from 832 irreducible k-points. The sums over the Fermi surface are at 300 K, without spin–orbit coupling. The plasma frequency is Drude's, unscreened. All electrons are taken to have one mean free path λ, which isn't calculated. Correlations that make electrons heavier are left out."], "structure": {"cell": {"a": 8.508, "c": 5.831}, "sites": [["Sc", "6g", 0.256, 0, 0.25], ["Zr", "4d", "1/3", "2/3", 0], ["Sb", "6g", 0.6182, 0, 0.25]], "relaxed_in": "r²SCAN", "starting_structure": "a calculated one from the Alexandria database"}, "values": {"plasma_frequency_eV": 2.92, "rms_fermi_velocity_1e5_m_per_s": 3.95, "resistivity_times_mean_free_path_1e-16_ohm_m2": 24.4, "lowest_plasma_frequency_eV": 2.52, "highest_plasma_frequency_eV": 3.58, "resistivity_times_mean_free_path_along_best_axis_1e-16_ohm_m2": 18.3, "resistivity_times_mean_free_path_along_worst_axis_1e-16_ohm_m2": 29.2}, "ground_state": {"method": "r²SCAN", "program": "dft", "energy_above_hull_meV_per_atom": 0, "magnetic_order": "none"}, "notes_on_the_results": {"notes": ["The plasma frequency is 2.52 eV in the ab plane and 3.58 along c, with a root mean square of 2.92. On their own k-mesh, these sums have 0.48 states per eV and atom at the Fermi level.", "The resistivity times λ is 29.2 × 10⁻¹⁶ Ω m² in the ab plane and 18.3 along c, with a harmonic mean of 24.4."]}, "run_times": {"this_property": ["r²SCAN single point with band energies, 9 runs (16 atoms, 175 k-points): from 12 s (bands at 35 k-points) to 59 s (bands at 832 k-points) on 16 vCPUs (AMD EPYC), summing to 4.8 min.", "BoltzTraP2, band interpolation and Boltzmann transport, 5 runs (16 atoms): from 3 s (10 bands, 35 irreducible k-points) to 9 s (9 bands, 832 irreducible k-points) on 4 vCPUs (AMD EPYC), summing to 23 s.", "Together these used 78 vCPU-minutes."]}}